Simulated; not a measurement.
{"formula": "RbCrAs2O7", "space_group": "P-1", "property": "orbital make-up of the electronic states", "method": {"name": "r²SCAN+U (U = 1 eV on Cr), with Löwdin's projections of the states", "program": "our DFT code", "known_error": "In our tests on eleven compounds of Cr to Ni, VASP's U, which acts on other orbitals than our DFT code's, gave the d states 1 to 9 points more of the valence edge, in one made the lowest empty state another band's, and moved the d states' centre up by up to 0.4 eV and the anion's p down by up to 0.6 in the five where those were compared, while another choice of orbitals often changes a share by 10 to 60% of itself."}, "notes": ["Our DFT code projects the states on free atoms' orbitals, made orthogonal by Löwdin's method, and our own script averages over energy, so counts and shares are approximate.", "A shell's centre is the mean energy of the middle 80% of its filled states, over all its element's atoms, and its marks are the means around their 10% and 90% points. Its count includes its share of the bonds, so a formally empty shell has one too.", "What a shell has below the lowest energy that is counted, as in the 2s bands of N, O and F, is left out, so its count can be short.", "Energies are from the valence-band top, and states are counted down to −12 eV, or −17 for Rb 4p and As 4s. A shell may have gaps between its marks, so its centre is a mean and needn't be a level. Weight in a distant band can pull a mark far out, and the centre too.", "The U lowers the filled states of the shell that it acts on and raises the empty ones, so these figures depend on its size.", "The shares of the highest filled and the lowest empty state are means over any states that are degenerate with them. Those within 0.3 eV can differ, since a flatter band nearby can outweigh that state.", "The rest of the states lies in shells that aren't named, such as most elements' outer s, or in no orbital, as between the atoms. Most metals' empty p shells aren't projected on, so their neighbours' counts and shares take in part of that weight.", "These states are calculated without spin–orbit coupling, which would split Rb 4p.", "The remaining notes are on the crystal's structure and ground state.", "In our tests on oxides, the gap in r²SCAN with a U missed measured ones by 0.5 eV on average, and was about as often too wide as too narrow.", "r²SCAN+U can choose the wrong magnetic order, or give one to a crystal that really has none."], "values": {"filled_shells": {"Rb 4p": {"electrons_per_atom": 6.0, "centre_eV": -9.01, "lower_mark_eV": -9.3, "upper_mark_eV": -8.5}, "Cr 3d": {"electrons_per_atom": 4.0, "centre_eV": -1.9, "lower_mark_eV": -5.3, "upper_mark_eV": -0.1}, "As 4s": {"electrons_per_atom": 0.5, "centre_eV": -9.31, "lower_mark_eV": -10.2, "upper_mark_eV": -7.1}, "As 4p": {"electrons_per_atom": 1.2, "centre_eV": -5.41, "lower_mark_eV": -7.3, "upper_mark_eV": -2.7}, "O 2p": {"electrons_per_atom": 5.0, "centre_eV": -3.09, "lower_mark_eV": -6.7, "upper_mark_eV": -1.2}}, "shares_within_0.3_eV_of_the_valence_band_top_percent": {"Cr 3d": 58, "O 2p": 37, "As 4p": 1, "the rest": 4}, "shares_within_0.3_eV_of_the_conduction_band_bottom_percent": {"Cr 3d": 60, "O 2p": 16, "As 4s": 8, "As 4p": 3, "the rest": 14}, "shares_of_the_highest_filled_state_percent": {"Cr 3d": 55, "O 2p": 40, "As 4p": 1, "the rest": 3}, "shares_of_the_lowest_empty_state_percent": {"Cr 3d": 58, "O 2p": 16, "As 4s": 10, "As 4p": 2, "the rest": 15}}, "structure": {"cell": {"a": 6.376, "b": 6.478, "c": 8.287, "alpha": 96.21, "beta": 103.9, "gamma": 103.54}, "sites": [["Rb", "1a", 0, 0, 0], ["Rb", "1b", 0, 0, 0.5], ["Cr", "2i", 0.3771, 0.6874, 0.2276], ["As", "2i", 0.1754, 0.4686, 0.8116], ["As", "2i", 0.4896, 0.2461, 0.3345], ["O", "2i", 0.0879, 0.6829, 0.2767], ["O", "2i", 0.2165, 0.648, 0.983], ["O", "2i", 0.2298, 0.6228, 0.6536], ["O", "2i", 0.3216, 0.3747, 0.2213], ["O", "2i", 0.3302, 0.2917, 0.8231], ["O", "2i", 0.4298, 1.0015, 0.222], ["O", "2i", 0.458, 0.2482, 0.5286]], "relaxed_in": "r²SCAN+U (U = 1 eV on Cr)", "starting_structure": "a guess, made by putting other elements into another crystal's structure, and relaxing or resizing it with learned potentials"}, "ground_state": {"method": "r²SCAN+U", "program": "our DFT code", "energy_above_hull_meV_per_atom": 0, "magnetic_order": "antiferromagnetic"}, "notes_on_the_results": {"notes": ["The highest energy at which Rb 4p holds most of the states is −8.64 eV, with no empty range between that and the next filled states."]}, "run_times": {"this_property": ["Our DFT code, r²SCAN+U single point with density of states (22 atoms, 80 k-points, 630-point k-mesh for the density of states, spin-polarised): 13 min on 16 vCPUs (Intel Xeon)."]}}